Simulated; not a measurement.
{"formula": "MgCN2", "space_group": "P6_3/mmc", "property": "surface energy and band edges", "of": {"face": "(1 0 -1 1)", "termination": "half a plane of Mg, with N at 0.78 Å beneath it as cut"}, "method": {"name": "r²SCAN on a slab, with HSE06 for the band edges that are marked so", "program": "dft", "known_error": "In our tests on ten faces, ionisation energies were on average 0.4 eV off in HSE06 and 0.8 in r²SCAN, and up to 1.1 and 1.7 too low (MgO), and seven faces' affinities 0.3 and 0.4 eV off on average, and up to 0.9 and 1.2; the surface energy is untested."}, "notes": ["The band edges are the crystal's own, and leave out the face's states in the gap.", "The cut leaves half of one plane on each side, and a face that ends in a whole plane can have very different values.", "The cut breaks 15.6 Mg–N (2.20 Å) bonds per nm², for the two new faces together.", "The slab is bare and stoichiometric. A learned potential (PET-OMat) chose its cut and starting positions, from which r²SCAN relaxed it, with its middle held. A reconstruction may have been missed.", "The remaining notes are on the crystal's structure and ground state.", "The gap in r²SCAN is typically 20 to 30% too narrow, by our tests."], "caution": "Some of these results are doubtful; see the notes after them.", "structure": {"cell": {"a": 3.263, "c": 9.421}, "sites": [["Mg", "2a", 0, 0, 0], ["C", "2c", "1/3", "2/3", 0.25], ["N", "4f", "1/3", "2/3", 0.1202]], "relaxed_in": "r²SCAN", "starting_structure": "a calculated one from the Alexandria database", "slab": {"atoms": 96, "thickness_A": 16.2, "surface_cell": {"a": 6.53, "b": 9.97, "gamma": 80.6}}}, "values": {"surface_energy_J_per_m2": 0.95, "ionisation_energy_eV": 4.7, "electron_affinity_eV": 0.52, "ionisation_energy_hse06_eV": 5.21, "electron_affinity_hse06_eV": 0.24, "gap_at_face_eV": 2.99, "filled_surface_states_above_valence_top_eV": 0.24, "empty_surface_states_below_conduction_bottom_eV": 0.95, "tensile_surface_stress_averaged_over_directions_N_per_m": -0.4, "outer_atoms_move_out_from_slab_middle_A": {"Mg": -0.44}}, "ground_state": {"method": "r²SCAN", "program": "dft", "energy_above_hull_meV_per_atom": 0, "magnetic_order": "none"}, "notes_on_the_results": {"notes": ["The lowest of the face's empty states lies only 1.47 eV under the vacuum level, and so may reach well outside the face."]}, "run_times": {"this_property": ["The learned potential PET-OMat, first guess at the structure, which DFT may not use (8 atoms): 13 s on 4 vCPUs (AMD EPYC).", "The learned potential PET-OMat, screening and relaxations of candidate slabs, 3 runs (at most 128 atoms): from 2.0 min (1 face) to 12 min (13 faces) on 16 vCPUs (AMD EPYC), summing to 18 min.", "r²SCAN relaxation in a fixed cell, 6 runs (cell with vacuum): from 11 s (32 atoms, 10 k-points, 4 steps) to 31 s (96 atoms, 6 k-points, 5 steps) on 16 vCPUs, summing to 1.8 min.", "r²SCAN single point, 6 runs: from 6 s (8 atoms, 189 k-points) to 21 s (40 atoms, 8 k-points, cell with vacuum) on 4 vCPUs (AMD EPYC), summing to 76 s.", "r²SCAN single point, 6 runs (cell with vacuum): from 10 s (48 atoms, 21 k-points) to 32 s (96 atoms, 12 k-points) on 16 vCPUs (AMD EPYC), summing to 1.7 min.", "r²SCAN single point with band energies, 3 runs (cell with vacuum): from 18 s (48 atoms, 21 k-points, bands at 23 k-points) to 64 s (96 atoms, 12 k-points, bands at 17 k-points) on 16 vCPUs (AMD EPYC), summing to 2.0 min.", "r²SCAN single point with band energies, 2 runs (8 atoms, bands at 1 k-point): 5 s (72 k-points) and 5 s (147 k-points) on 4 vCPUs (AMD EPYC).", "HSE06 single point (8 atoms, 72 k-points): 6 s on 16 vCPUs (AMD EPYC).", "HSE06 single point, 3 runs (cell with vacuum): from 26 s (32 atoms, 8 k-points) to 58 s (64 atoms, 4 k-points) on 16 vCPUs (AMD EPYC), summing to 2.2 min.", "Together these used 7.0 vCPU-hours.", "These runs were for 3 cuts of its faces together."]}}